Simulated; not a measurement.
{"formula": "NaOsO4", "space_group": "I4_1/a", "property": "Mössbauer parameters", "of": {"nucleus": "189Os"}, "method": {"name": "r²SCAN", "program": "dft", "known_error": "These runs use the DFT code's usual PAW data, as the ground state did."}, "notes": ["The parameters are for atoms at rest. Velocities are for the γ ray of 36.2 keV. The coupling is eQVzz, for the ground level's tabulated quadrupole moment Q of +860 mb (Stone, IAEA, INDC(NDS)-0833, 2021).", "The hyperfine field rests on the calculated magnetic order, leaves out its orbital and dipolar parts, which can be as large, and isn't given as a value. It has hardly been tested at this nucleus, and may be several times off.", "The isomer shift is against a source of ¹⁸⁹Ir, from the density at the nucleus by a straight line that is fitted to the measured shifts of 5 sites. So few sites, none of them in an alloy, make the known error itself unsure, and three of them are complex ions, which we calculated in salts of our own choice. We haven't compared this nucleus's calculated couplings with measured ones.", "Spin–orbit coupling is left out, which can move the gradients at and beside Os. In our tests it moved some heavy elements' by next to nothing, and Bi's in Bi₂Se₃ by over half.", "The gradients are those of the magnetic state, whose order, uneven filling of the orbitals or slight distortion can give a site a gradient or an asymmetry that the structure's symmetry forbids.", "The gradient at Os depends on how its open d shell is filled, which spin–orbit coupling, left out here, can change. In our tests on four salts of Fe with nearly degenerate d orbitals, the splittings were mostly 1.6 to 3 times too large.", "The remaining notes are on the crystal's structure and ground state.", "r²SCAN can choose the wrong magnetic order, or give one to a crystal that really has none."], "caution": "The crystal's structure or ground state is in some doubt; see the notes after the results.", "values": {"sites": {"Os": {"isomer_shift_mm_per_s": -2.67, "quadrupole_coupling_mm_per_s": -6.89, "Vzz_1e21_V_per_m2": -9.67, "asymmetry": 0, "Vzz_axis": "along c", "contact_hyperfine_field_T": null}}}, "structure": {"origin_choice": 2, "cell": {"a": 5.262, "c": 11.786}, "sites": [["Na", "4a", 0, 0.25, 0.125], ["Os", "4b", 0, 0.25, 0.625], ["O", "16f", 0.1545, 0.01, 0.7001]], "relaxed_in": "r²SCAN", "starting_structure": "a calculated one, made by putting other elements into a structure from the Materials Project or the Crystallography Open Database and relaxing it with the learned potential PET-OMat"}, "ground_state": {"method": "r²SCAN", "program": "dft", "energy_above_hull_meV_per_atom": 0, "magnetic_order": "antiferromagnetic"}, "notes_on_the_results": {"notes": ["At Os the calculation gives a contact hyperfine field of size 7.8 T.", "By Löwdin's projections in the DFT code, Os's d orbitals hold 5.52 electrons, and dxy + dx²−y² − (dxz + dyz)/2 − dz² is −0.36, with z along the axis of Vzz. These counts move charge from anions to cations, so they compare only between sites with like neighbours, and to about 0.03 electron. A positive imbalance makes Vzz more positive, but uneven p orbitals, which aren't counted, often outweigh it.", "The remaining notes are on the crystal's structure and ground state.", "In r²SCAN, a gap as narrow as this crystal's is often half the real one, or less."]}, "run_times": {"this_property": ["r²SCAN single point with electric field gradients (12 atoms, 245 k-points, spin-polarised): 35 s on 4 vCPUs (Intel Xeon).", "r²SCAN single point (12 atoms, 245 k-points, spin-polarised): 59 s on 4 vCPUs (Intel Xeon).", "Together these used 6.3 vCPU-minutes."]}}